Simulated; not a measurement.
{"title": "Diffusion of Si through W, by vacancies", "series": ["Guests in W, on the host's site", "Si in elemental metals, on the host's site"], "method": "Plane-wave PAW DFT in our DFT code, in a neutral periodic cell of the ideal crystal, of fixed size, at 0 K, with no zero-point energy or spin–orbit coupling. The learned potential PET-OMat-S 1.0 proposed starting structures, and gives none of the values. r²SCAN relaxed them with quicker settings: a 2×2×2 k-mesh, a smearing of 0.2 eV, coarser grids, larger cores for a host's late metals, and plane waves that fade out around 390 eV. r²SCAN's energies are single points at those structures, on a 5×5×5 mesh (interpolated from a coarser one) with that cutoff at 390 eV and a search for lower electronic and magnetic states, and are extrapolated from a smearing of 0.1 eV to none. PBEsol, RPBE and optB86b-vdW gave single points on the coarse mesh, with spin only where r²SCAN has moments and with those structures stretched to each one's own lattice, and take r²SCAN's correction for the mesh.", "search": "The potential found 3 forms and tried 17 paths between them. r²SCAN then made 4 relaxations, screened the saddles that could matter by single points, and made 3 climbing-image elastic bands, from bent starts. No saddle's vibrations were calculated. The search allows one vacancy, within 5.0 Å of the guest, and at most one host atom on a wrong site, so it leaves out clusters of vacancies. This is diffusion through the perfect lattice, while in a real film grain boundaries are often much faster.", "definitions": "The migration barrier is the highest saddle of the lowest path found on which the guest can travel without end, over the defect's lowest form. The pair has to travel as a whole, so the vacancy must also get round the guest, or leave it and come back. A binding energy is positive where the two attract. The activation energies are the highest saddle over the lone guest on its site, with and without the cost of making the vacancy, and hold at low temperature while few guests are paired. But where a vacancy costs less than the binding energy, most guests on these sites are paired in equilibrium, so the one with equilibrium vacancies counts from the pair, and equals the migration barrier. Clusters aren't allowed for. A guest that prefers another sort of site has to pay that difference too. A removed host atom joins the host. A relaxation volume is by how much the defect would swell a free crystal, and directions are on the conventional cell's three axes.", "known_errors": "Against measurements, the main method's activation energies were 7% off on average (0.23 eV, and at worst 32% too low, for Pt in Pt) for self-diffusion in 9 metals, and 6% off on average (0.22 eV, and at worst 17% too high, for Al in Zr) for 14 solutes in Ni, W, Ti and Zr. Differences between guests in one host were off by 0.28 eV, which is 74% of their mean size, and 10 of the 11 over 0.3 eV had the right sign. That misses our mark for the differences. The barrier wasn't checked apart from the other terms. In tests, a final mesh 1.6 times as dense moved 9 barriers by 0.01 eV on average (0.4% of their size, and 0.03 eV at most), and 21 vacancies' formation energies by 0.03 eV on average (1.4% of their size, and 0.13 eV at most). Cells of twice the size moved 14 barriers by 0.09 eV on average (3.0% of their size, and 0.39 eV at most), and 12 vacancies' formation energies by 0.07 eV on average (2.3% of their size, and 0.29 eV at most). VASP in our DFT code's place moved 7 barriers by 0.01 eV on average (0.3% of their size, and 0.02 eV at most), and 4 vacancies' formation energies by 0.01 eV on average (0.3% of their size, and 0.02 eV at most). The search can miss a lower path or form. Of 53 routes that a test searched again, twice as hard and with other potentials, 4 ended with a saddle or a resting form over 0.1 eV lower, and 2 with one that much higher, by up to 23% of the barrier. Binding energies are less sure in proportion. The denser mesh moved 7 of them by 0.03 eV on average (9% of their size, and 0.06 eV at most), and the larger cells moved 10 by 0.04 eV (10%, and 0.14 eV at most).", "host": {"name": "W", "structure": "body-centred cubic", "space_group": "Im-3m (229)", "r²SCAN lattice constants, Å": [3.169, 3.169, 3.169], "r²SCAN bulk modulus, GPa": 319, "supercell": "108 sites, at least 13.44 Å from their images"}, "values": {"migration barrier, eV": {"r²SCAN": 2.02, "PBEsol": 1.85, "RPBE": 1.79, "optB86b-vdW": 1.82}, "vacancy's formation energy, eV": {"r²SCAN": 3.61, "PBEsol": 3.41, "RPBE": 3.24, "optB86b-vdW": 3.27}, "activation energy with equilibrium vacancies, eV": {"r²SCAN": 5.23, "PBEsol": 4.98, "RPBE": 4.69, "optB86b-vdW": 4.81}, "binding energy of the lowest pair, eV": {"r²SCAN": 0.4, "PBEsol": 0.28, "RPBE": 0.34, "optB86b-vdW": 0.28}, "activation energy at a fixed concentration of vacancies, eV": {"r²SCAN": 1.62, "PBEsol": 1.57, "RPBE": 1.45, "optB86b-vdW": 1.54}, "r²SCAN binding energy of a pair 4.48 Å apart, partly with the quicker settings, eV": 0.03, "the path's highest hop that moves the guest": {"in which": "the guest moves 2.36 Å", "its top over the lowest pair, eV": {"r²SCAN": 0.35, "PBEsol": 0.28, "RPBE": 0.22, "optB86b-vdW": 0.23}}, "directions": "That barrier is for travel in all three dimensions.", "agreement": "r²SCAN, PBEsol, RPBE and optB86b-vdW put the migration barrier from 1.79 to 2.02 eV, a spread of 11% of r²SCAN's value."}, "rates": {"about": "Each is log₁₀ of a rate in s⁻¹, as ν exp(−E/kT) with that functional's energy. ν is 2.7 THz, the frequency in a sine-shaped well of the limiting hop's r²SCAN height, length and mass. That leaves out the entropy and the number of equivalent hops, which can add two or more decades, and an error of 0.1 eV is 0.75 decades at 400 °C.", "one pair's passages over the highest saddle": {"100 °C": {"r²SCAN": -14.8, "PBEsol": -12.5, "RPBE": -11.7, "optB86b-vdW": -12.2}, "400 °C": {"r²SCAN": -2.7, "PBEsol": -1.4, "RPBE": -0.9, "optB86b-vdW": -1.2}, "800 °C": {"r²SCAN": 3.0, "PBEsol": 3.8, "RPBE": 4.0, "optB86b-vdW": 3.9}}, "one guest atom's, with equilibrium vacancies": {"100 °C": {"r²SCAN": -58.2, "PBEsol": -54.8, "RPBE": -50.9, "optB86b-vdW": -52.5}, "400 °C": {"r²SCAN": -26.7, "PBEsol": -24.9, "RPBE": -22.7, "optB86b-vdW": -23.6}, "800 °C": {"r²SCAN": -12.1, "PBEsol": -11.0, "RPBE": -9.6, "optB86b-vdW": -10.2}}}, "the lowest form, in r²SCAN": {"form": "The guest is on a site of W, 0.19 Å from its centre. Empty site: W (2.6 Å from the guest).", "guest's nearest atoms' distances, Å": {"W": [2.69, 2.7, 2.7, 2.8, 2.8, 2.81, 2.91, 3.01, 3.01, 3.01, 3.26, 3.26, 3.26]}, "guest's Bader charge, e": -0.39, "guest's Bader volume, Å³": 16.2, "guest's moment, μB": 0.0, "relaxation volume, Å³": -8.2, "atoms around the guest (x y z from it, Å)": "W -1.49 1.69 -1.49; W -1.49 -1.49 1.69; W 1.69 -1.49 -1.49; W 1.68 1.69 -1.47; W 1.68 -1.47 1.69; W -1.47 1.69 1.69; W 1.68 1.68 1.68; W -3.00 0.09 0.09; W 0.09 -3.01 0.09; W 0.09 0.09 -3.00; W 0.11 3.25 0.11; W 0.11 0.11 3.25; W 3.26 0.11 0.11"}, "the highest saddle, in r²SCAN": {"on a hop in which": "an atom of W moves 2.68 Å", "that atom's nearest atoms' distances, Å": {"W": [2.64, 2.64, 2.7, 2.72, 2.72, 3.22, 3.29, 3.29], "Si": [2.65]}, "guest's nearest atoms' distances, Å": {"W": [2.65, 2.72, 2.73, 2.73, 2.73, 2.75, 2.79, 2.79, 3.07, 3.07, 3.11, 3.17, 3.17]}, "guest's Bader charge, e": -0.43, "guest's Bader volume, Å³": 15.0, "guest's moment, μB": 0.0, "relaxation volume, Å³": -8.0, "atoms around the guest (x y z from it, Å)": "W -2.50 -0.62 -0.62; W 1.54 -1.58 -1.58; W 1.55 -1.58 1.60; W 1.55 1.60 -1.58; W 1.55 1.59 1.59; W -1.62 1.57 1.57; W -1.59 -1.59 1.66; W -1.59 1.66 -1.59; W -0.08 -3.07 -0.02; W -0.08 -0.02 -3.07; W 3.11 0.01 0.01; W -0.03 0.02 3.17; W -0.03 3.17 0.02"}, "path": {"about": "Energies here are r²SCAN's with the quicker settings, over form A, which is the lowest with the final ones. These hops can be repeated without end, and each round advances the guest by 1.58 Å along [0 1 0] on average.", "forms": {"A": {"energy, eV": 0.0, "form": "The guest is on a site of W, 0.19 Å from its centre. Empty site: W (2.6 Å from the guest)."}, "B": {"energy, eV": 0.36, "form": "The guest is on a site of W, 0.03 Å from its centre. Empty site: W (3.1 Å from the guest)."}}, "hops": [{"from": "A", "to": "B", "in which": "an atom of W moves 2.68 Å", "top, eV": 2.0}, {"from": "B", "to": "A", "in which": "an atom of W moves 2.68 Å", "top, eV": 2.0}, {"from": "A", "to": "A", "in which": "the guest moves 2.36 Å", "top, eV": 0.35}]}, "run_times": ["r²SCAN relaxation of the perfect supercell, in our DFT code (108 atoms): 88 s on 16 vCPUs (AMD EPYC).", "r²SCAN single points at the full cutoff, on the fine mesh with a search for lower electronic states, and on the coarse mesh, in our DFT code, 6 runs (107 to 108 atoms): 677 to 1,483 s each on 16 vCPUs (AMD EPYC, Intel Xeon).", "single points in PBEsol, RPBE, optB86b-vdW, in our DFT code, 4 runs (107 to 108 atoms): 167 to 944 s each on 8 vCPUs (AMD EPYC).", "relaxations of a reference crystal or molecule in each functional, in our DFT code, 4 runs (1 to 8 atoms): 4 to 12 s each on 8 vCPUs (AMD EPYC).", "a search for forms and paths with the learned potential PET-OMat-S 1.0, which only proposes structures (107 atoms): 265 s on 8 vCPUs (AMD EPYC).", "a stretch of the search for the lowest path, which is many r²SCAN relaxations and elastic bands, in our DFT code (107 atoms): 2,457 s on 16 vCPUs (AMD EPYC).", "a search for single sites' forms with the learned potential PET-OMat-S 1.0, which only proposes structures, 2 runs (107 to 108 atoms): 46 to 94 s each on 4 vCPUs (AMD EPYC).", "r²SCAN relaxations of one site, in our DFT code, 2 runs (107 to 108 atoms): 122 to 191 s each on 8 vCPUs (AMD EPYC)."]}